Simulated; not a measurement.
{"material": "amorphous Ta₆₄Hf₃₆ oxide", "family": "amorphous high-κ oxides", "design": {"base": "Hf", "second": "Ta", "second_percent": 64, "third": null, "third_percent": 0, "fourth": null, "fourth_percent": 0, "nitrogen": 0}, "nominal_atomic_percent": {"Hf": 10.84, "O": 69.88, "Ta": 19.28}, "method": "One cell of this glass, which learned potentials quenched from the melt and DFT then relaxed. One cell's values scatter about the glass's. Springs kept the hot anions from pairing. So fast a quench leaves more disorder than a real glass has, and the composition may really crystallise or unmix. VASP then calculated the cells in r²SCAN+rVV10 at one k-point, without spin. A learned potential proposes how the ions follow a strain or a field, and directions in which it slides are pinned. That can leave one cell's modulus a fifth too high. The moduli are Voigt's averages, an upper bound. Neighbours are counted within 1.32 times the cation's usual distance to its three nearest anions, and their means are over the cations. The mean bond length averages each kind of bond's median. The formation energy is from the elements' crystals and molecules, with no correction. The electrons' responses are plain r²SCAN's. The spectrum is of independent electrons on a finer mesh, with the empty bands raised by HSE06's shift. Tauc's line is fitted where α is 30,000 to 200,000 per cm, and no gap is given where it ends well below the cells' lowest transitions. The index is at 633 nm, from ε∞ in a finite field, with that spectrum's dispersion.", "check_against_measurements": {"summary": "Against measurements on dense films and bulk glasses of oxides and oxynitrides, this method's mean error, and its root-mean-square error in a change, were: density 1% low and 5% (45 cases); Young's modulus 18% low and 21% (29 cases); index 1% high and 3% (34 cases); dielectric constant κ 3% low and 37% (76 cases); Tauc gap 13% low and 23% (31 cases, and 1 with no value). Over amorphous materials of all sorts, they were 1% high and 2% for 50 bond lengths, and 1% high and 13% for 53 coordination numbers. No formation energy or thermal conductivity was compared.", "properties": {"density": {"bar": "met", "least_change_taken_as_resolved": "12%"}, "Young's modulus": {"bar": "missed, with an error in a change of 21% (23% among films), against a bar of 11% and 64% for predicting no change", "least_change_taken_as_resolved": "26%"}, "refractive index": {"bar": "missed, with an error in a change of 4.1% among films, against a bar of 3.5% and 19% for predicting no change", "least_change_taken_as_resolved": "7%"}, "dielectric constant κ": {"bar": "missed, with an error in a change of 37% (45% among films), against a bar of 15% and 90% for predicting no change", "least_change_taken_as_resolved": "57%"}, "Tauc gap": {"bar": "missed, with an error in a change of 23%, against a bar of 9% and 39% for predicting no change", "least_change_taken_as_resolved": "26%"}, "mean bond length": {"bar": "missed, with an error in a change of 2.7% among films, against a bar of 2% and 22% for predicting no change", "least_change_taken_as_resolved": "4%"}, "mean coordination number": {"bar": "missed, with an error in a change of 13% (15% among films), against a bar of 10% and 69% for predicting no change", "least_change_taken_as_resolved": "17%"}}}, "atoms_in_the_cell": {"Hf": 11, "O": 72, "Ta": 20}, "density_g_per_cm3": 7.614, "youngs_modulus_gpa": 97.105, "mean_coordination": 5.645, "mean_bond_length_angstrom": 1.988, "formation_energy_ev_per_atom": -3.211, "bulk_modulus_gpa": 74.762, "shear_modulus_gpa": 37.827, "failures": [], "structure_from_the_learned_potential": {"cubic_cell_side_angstrom": 11.445, "positions_angstrom": {"Hf": [[2.56, 8.421, 4.179], [8.555, 6.138, 8.015], [9.518, 6.259, 11.101], [0.252, 4.884, 8.03], [4.114, 5.397, 3.786], [3.651, 11.009, 6.112], [5.8, 8.924, 3.665], [11.386, 9.413, 10.137], [1.917, 8.435, 7.914], [7.069, 8.436, 10.829], [5.53, 10.535, 8.95]], "O": [[5.594, 11.214, 6.926], [0.614, 9.313, 0.873], [4.563, 4.771, 8.214], [8.35, 0.772, 0.914], [8.594, 2.08, 10.286], [0.3, 0.031, 2.775], [8.925, 7.748, 6.854], [3.618, 7.299, 7.991], [2.77, 1.024, 1.878], [5.874, 1.599, 2.063], [1.346, 2.271, 3.783], [9.159, 8.741, 3.789], [1.469, 4.667, 9.655], [4.466, 4.664, 5.687], [1.857, 0.039, 5.265], [0.185, 5.477, 0.653], [10.515, 3.312, 4.511], [7.939, 2.951, 2.24], [8.465, 7.396, 9.673], [2.402, 4.743, 3.117], [2.7, 1.683, 8.796], [0.857, 11.096, 8.086], [6.11, 3.695, 0.212], [8.433, 9.276, 0.829], [4.124, 11.228, 10.253], [7.21, 0.341, 8.713], [7.028, 5.696, 6.69], [9.748, 10.673, 10.044], [6.744, 10.512, 10.774], [8.967, 4.454, 0.331], [11.019, 7.646, 10.957], [6.049, 8.702, 9.105], [1.012, 7.635, 3.129], [8.149, 3.519, 5.402], [3.188, 6.704, 5.215], [10.67, 9.734, 5.74], [2.623, 9.747, 2.59], [5.987, 2.683, 6.836], [4.922, 5.278, 1.83], [8.707, 1.877, 7.205], [10.804, 1.124, 5.67], [7.784, 6.847, 0.58], [10.969, 2.798, 10.915], [2.403, 4.025, 7.262], [10.651, 2.477, 1.895], [7.271, 4.923, 9.227], [0.006, 8.439, 8.455], [6.895, 1.064, 4.685], [6.247, 4.628, 3.83], [1.341, 0.044, 11.102], [6.89, 8.85, 5.248], [2.42, 7.043, 0.734], [3.72, 1.569, 6.326], [5.052, 2.642, 9.322], [1.969, 9.374, 9.78], [10.11, 6.99, 1.773], [4.206, 9.673, 4.712], [6.741, 10.435, 2.781], [4.381, 3.158, 3.203], [1.403, 6.384, 7.243], [6.897, 7.465, 2.911], [10.189, 5.472, 9.298], [9.22, 0.751, 3.481], [8.294, 10.812, 6.352], [4.165, 7.451, 3.019], [5.339, 8.242, 0.496], [1.939, 9.132, 6.032], [3.449, 10.294, 7.972], [2.318, 3.35, 0.762], [4.673, 5.827, 10.714], [11.366, 3.03, 7.496], [9.867, 4.947, 6.878]], "Ta": [[4.289, 6.781, 0.847], [0.359, 11.093, 6.261], [7.182, 0.898, 6.58], [0.598, 7.438, 1.322], [6.506, 4.228, 5.736], [10.896, 1.696, 3.579], [6.109, 3.491, 2.091], [3.297, 5.78, 6.973], [8.767, 9.109, 5.635], [2.623, 2.857, 2.612], [9.242, 2.682, 0.567], [2.434, 11.372, 9.542], [3.867, 2.79, 7.722], [1.64, 10.98, 1.641], [9.902, 3.045, 6.287], [0.872, 4.0, 11.236], [8.228, 0.223, 10.39], [8.526, 7.99, 2.141], [7.426, 0.728, 2.802], [5.657, 4.363, 9.866]]}}, "structure_relaxed_by_dft": {"cubic_cell_side_angstrom": 11.367, "positions_angstrom": {"Hf": [[2.474, 8.375, 4.166], [8.612, 6.074, 7.951], [9.438, 6.224, 11.029], [0.361, 4.789, 8.013], [4.129, 5.361, 3.782], [3.768, 11.098, 5.987], [5.709, 8.836, 3.618], [11.261, 9.376, 10.089], [1.86, 8.438, 7.862], [7.006, 8.388, 10.66], [5.491, 10.492, 8.786]], "O": [[5.614, 11.251, 6.817], [0.58, 9.27, 0.869], [4.561, 4.82, 8.186], [8.315, 0.748, 0.862], [8.386, 2.17, 10.212], [0.263, 0.043, 2.769], [8.871, 7.685, 6.775], [3.638, 7.401, 7.921], [2.785, 0.998, 2.01], [5.781, 1.56, 1.955], [1.265, 2.299, 3.843], [9.022, 8.724, 3.726], [1.485, 4.517, 9.681], [4.557, 4.676, 5.699], [1.927, 11.361, 5.151], [0.157, 5.424, 0.685], [10.234, 3.264, 4.524], [7.878, 2.867, 2.26], [8.456, 7.366, 9.566], [2.402, 4.732, 3.183], [2.655, 1.713, 8.693], [0.872, 10.994, 7.983], [6.153, 3.705, 0.214], [8.418, 9.212, 0.677], [4.108, 11.168, 10.118], [7.102, 0.448, 8.593], [7.208, 5.511, 6.526], [9.706, 10.707, 9.906], [6.688, 10.456, 10.592], [8.892, 4.45, 0.389], [10.966, 7.576, 10.87], [6.03, 8.652, 8.916], [0.957, 7.559, 3.121], [7.951, 2.854, 5.597], [3.197, 6.682, 5.188], [10.523, 9.674, 5.633], [2.597, 9.65, 2.557], [5.872, 2.671, 6.928], [4.905, 5.224, 1.842], [8.885, 1.715, 7.463], [10.797, 1.07, 5.599], [7.655, 6.816, 0.527], [10.823, 2.689, 10.795], [2.402, 4.102, 7.209], [10.621, 2.552, 1.867], [7.284, 4.941, 9.142], [11.312, 8.427, 8.398], [6.643, 0.965, 4.577], [6.349, 4.529, 3.813], [1.368, 0.124, 11.057], [6.764, 8.768, 5.233], [2.406, 6.997, 0.716], [3.661, 1.723, 6.196], [4.957, 2.682, 9.336], [1.929, 9.356, 9.719], [9.981, 6.971, 1.741], [4.129, 9.583, 4.694], [6.708, 10.253, 2.658], [4.383, 3.143, 3.279], [1.436, 6.392, 7.319], [6.806, 7.368, 2.881], [10.2, 5.433, 9.252], [9.101, 0.722, 3.443], [8.211, 10.828, 6.211], [4.111, 7.389, 2.974], [5.285, 8.261, 0.473], [1.67, 9.014, 5.946], [3.415, 10.297, 7.797], [2.256, 3.283, 0.864], [4.697, 5.822, 10.666], [0.118, 2.899, 7.484], [9.878, 4.763, 6.874]], "Ta": [[4.277, 6.781, 0.879], [0.439, 10.9, 6.149], [7.252, 1.057, 6.577], [0.582, 7.372, 1.301], [6.5, 4.085, 5.682], [10.743, 1.718, 3.554], [6.061, 3.44, 2.079], [3.341, 5.846, 6.97], [8.646, 9.068, 5.573], [2.599, 2.819, 2.702], [9.135, 2.66, 0.565], [2.406, 11.335, 9.45], [3.851, 2.84, 7.679], [1.614, 10.917, 1.643], [9.964, 2.842, 6.391], [0.794, 3.885, 11.245], [8.158, 0.282, 10.286], [8.406, 7.985, 2.073], [7.284, 0.682, 2.821], [5.673, 4.371, 9.825]]}}, "run_times": ["melt and quench on the learned potential PET-MAD-S 1.6, 3 runs (103 atoms): 5,179 to 5,511 s each on 4 vCPUs (AMD EPYC).", "r²SCAN+rVV10 relaxation in VASP, 6 runs (96 to 103 atoms): 617 to 3,666 s each on 16 vCPUs (AMD EPYC, Intel Xeon).", "r²SCAN response to a field in VASP, 4 runs (96 to 103 atoms): 1,430 to 2,999 s each on 16 vCPUs (AMD EPYC, Intel Xeon).", "r²SCAN+rVV10 force constants in VASP, 4 runs (96 to 103 atoms): 521 to 688 s each on 16 vCPUs (AMD EPYC, Intel Xeon).", "r²SCAN+rVV10 elastic constants in VASP, 6 runs (96 to 103 atoms): 756 to 1,536 s each on 16 vCPUs (AMD EPYC, Intel Xeon).", "HSE06 levels in VASP, 4 runs (96 to 103 atoms): 268 to 416 s each on 16 vCPUs (AMD EPYC, Intel Xeon).", "r²SCAN optical spectrum in VASP, 4 runs (96 to 103 atoms): 710 to 1,037 s each on 16 vCPUs (AMD EPYC, Intel Xeon).", "melt and quench on the learned potential PET-MAD-S 1.6 (with VASP's single points, to correct its pressure), 3 runs (96 to 103 atoms): 7,442 to 8,155 s each on 4 vCPUs (AMD EPYC).", "r²SCAN response to a field in VASP (again, by damped steps, as the Born charges had missed their sum rule) (96 atoms): 2,935 s on 16 vCPUs (AMD EPYC)."]}